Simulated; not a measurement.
{"fragment": "SiHI2", "formula": "SiHI2", "covered_by": "Cl*, 14 in the cell, or 9.1 a nm²", "face": "NbSi₂(10-12)", "about": "Part of a network of reactions for the thermal atomic layer deposition of NbSi2 on itself. The slab was cut from the crystal at rev-vdW-DF2's lattice (a = 4.810, c = 6.607 Å), and is 7.6 Å thick, with its lowest 52% of atoms held and Si outermost. In rev-vdW-DF2 it had the lowest surface energy, by only 1 to 3%, of 24 endings of 6 low-index faces that aren't polar, each in its smallest cell, at chemical potentials midway between those of the film's equilibria with its two neighbouring solids. In rev-vdW-DF2's tests of this slab with Cl, CO and an adatom, a finer k-mesh than the energies' moved an energy of adsorption by up to 0.006 eV (0.5%), a wider cell (where the site was the same) by 0.01 eV (1.0%), and more held layers by 0.03 eV (2.5%), where the percentages are of those energies' mean size.", "method": "Plane-wave PAW DFT in our DFT code. rev-vdW-DF2 made the structures and vibrations, from starts that learned potentials proposed, and r²SCAN+rVV10, optB88-vdW and RPBE are single points on those structures. optB88-vdW is close kin to rev-vdW-DF2, so their agreement shows little. RPBE has no dispersion, so it binds large fragments too weakly, to the slab and to each other. A star marks what is adsorbed. Energies are electronic, with no zero-point energy unless they say so. PET-MAD ran with D3 dispersion. The slab is Nb27Si60, with its lowest 45 atoms held, in a cell of 1.53 nm² by 25 Å, with a dipole correction. Its k-mesh is 2×2 shifted for structures and 3×3 shifted for energies, which are extrapolated from a Gaussian smearing of 0.2 eV. Each energy had a search for lower electronic states. rev-vdW-DF2's also tested for a magnet, and the other methods have spin only where it found one. In a bond or a structure the slab's atoms are marked (s) and the layer's (l), and z is from the slab's highest atom under the layer alone. Atoms count as bonded within 1.22 times the sum of their covalent radii plus 0.1 Å, and hollows of different stacking aren't told apart. Wavenumbers are with the slab held still, so by the reduced mass the stretch of a bond to one of its atoms is too low, by up to about half where that atom is much the lighter. The layer is held still too, so the stretch of a heavy atom's bond to one of its light atoms can be several times too low. The layer's copies are spectators, and whatever the equation names is added to them. Every structure has that same count, which stay whole on the slab but are arranged anew, and its energy is taken against the layer alone, as its own search arranged it, which needn't be the lowest way. What is added can squeeze the spectators into the rest of a small cell, which can cost more than on a wide face at this coverage. Only a metal atom that is added, bare or in a complex, may bond to spectators, and not if one of its ligands is their like. Any other bond to one counts as another species, and so as another step. Whether such a layer would form, or last at a process's temperature, isn't tested here.", "the_layer_alone_in_rev-vdW-DF2": {"copies_by_their_bonds": {"Cl to 1 Nb and 1 Si": 9, "Cl to 1 Si": 4, "Cl to 2 Nb": 1}, "it_rebuilds_the_face": "It moves atoms of the slab by up to about 1.6 Å."}, "known_errors": ["Against 9 binding energies of H, O and small molecules on Ru, Rh and Ir, derived from measurements, the mean absolute error was 0.33 eV (29% of the mean size) in rev-vdW-DF2, 0.49 (43%) in r²SCAN+rVV10, 0.33 (29%) in optB88-vdW and 0.29 (25%) in RPBE. In rev-vdW-DF2, all of them were too strong. RPBE's error is mostly that of NH₃ and two alkanes, which it binds too weakly or not at all. In rev-vdW-DF2, 7 differences between them of over 0.2 eV (0.61 on average) were 25% off, and 100% had the right sign. So rev-vdW-DF2 missed our pass mark (0.2 eV and 25%, with differences under 50% off and 85% right in sign). Trends between faces are barely tested. No measured case had a halogen, a precursor or a large ligand, or was on Mo or a compound.", "That check is of clean faces. Among spectators only two values were checked, water's binding among O on Ru and CO's barrier to burning among O on Rh (with 0.44 of a layer, against the measured 0.5), and the mean absolute error was 0.18 eV (20% of the mean size) in rev-vdW-DF2, 0.33 (37%) in r²SCAN+rVV10, 0.18 (21%) in optB88-vdW and 0.27 (30%) in RPBE. These are too few for a pass.", "A lower arrangement may exist. A fragment that is no step's reactant has seldom had such a start.", "Of 161 random states and tops on covered faces, a search twice as long from another seed found one lower by over 0.1 eV for 29 (18%), by 1.12 eV at most, and only a higher one for 25. It found one for 1 of the 2 that had none.", "In 14 random cases with no spin in the narrower cells, VASP's r²SCAN+rVV10 gave the saddles' heights over their two ends within 0.008 eV of this program's on average (1.0% of their mean size), and 0.04 eV at worst."], "search": "The learned potential PET-MAD relaxed 118 starts, and then 64 changes to the lowest. Some were set aside, as a spectator rose out of contact with the slab (25 starts); it bonded to a spectator (10 starts); it broke up (10 starts); one of the slab's atoms left its site (7 starts). Another learned potential relaxed the lowest again. DFT relaxed 4 of the proposed structures.", "reaction": "2 HI(g) + SiH4(g) → SiHI2* + 2.5 H2(g)", "its_energy_eV": {"covered": {"r²SCAN+rVV10": -1.46, "optB88-vdW": -1.69, "RPBE": -0.06, "signs": "agree"}, "clean": {"rev-vdW-DF2": -2.64, "r²SCAN+rVV10": -2.62, "optB88-vdW": -2.62, "RPBE": -1.5}}, "rise_from_the_clean_face_eV": {"r²SCAN+rVV10": 1.16, "optB88-vdW": 0.93, "RPBE": 1.44, "signs": "agree"}, "in_rev-vdW-DF2": {"bonded": "Si to 1 Si", "bonded_on_the_clean_face": "Si to 1 Nb; I to 1 Nb and 1 Si", "bonds_to_the_slab_Å": {"Si2–Si(s)": [2.4]}, "own_bonds_Å": {"I1–Si2": 2.5, "Si2–H3": 1.49, "Si2–I4": 2.46}, "bader_charge_e": 0.01, "bader_charges_e": {"I1": -0.45, "Si2": 1.51, "H3": -0.6, "I4": -0.44}, "work_function_eV": {"the_layer_alone": 5.21, "with_it": 5.4}, "wavenumbers_cm-1": "26 34 39 58 65 99 228 329 368 667 673 2153", "to_the_nearest_spectators_Å": ["H3–Cl(l) 2.98", "Si2–Cl(l) 3.34", "I4–Cl(l) 3.54"], "structure_Å": "I1 0.00 0.00 2.67; Si2 -2.17 -1.19 2.31; H3 -3.21 -0.22 2.75; I4 -2.13 -3.03 3.95; Si(s) -2.39 -1.58 -0.05; Cl(l) -5.21 1.08 0.97; Cl(l) -5.18 -2.51 1.72; Cl(l) -2.75 -4.93 1.03"}, "doubts": ["Some of these results are doubtful; see the notes after them."], "notes_on_the_results": {"doubts": ["SiHI2*, with the layer, moves an atom of the slab by about 1.67 Å, so it doesn't simply lie on the face as that was cut.", "In rev-vdW-DF2 2 of 5 starts of SiHI2* on the clean face didn't stay as they were. The lowest of those became SiHI* + I*, 0.64 eV below the given state, which may be short-lived."]}, "run_times": ["a search for a fragment's layers with the learned potential PET-MAD (107 atoms): 3,596 s on 16 vCPUs (AMD EPYC).", "anneals by molecular dynamics, and relaxations with a learned potential, and not DFT (101 atoms): 86 s on one shared H100.", "relaxations with a learned potential, and not DFT, 2 runs (101 to 105 atoms): 1 s each on one shared H100.", "rev-vdW-DF2 relaxation of a slab in our DFT code, 9 runs (101 to 105 atoms): 80 to 161 s each on 16 vCPUs (AMD EPYC, Intel Xeon).", "rev-vdW-DF2 single point on a slab in our DFT code, with a search for lower electronic states, 4 runs (101 to 105 atoms): 35 to 777 s each on 16 vCPUs (AMD EPYC, Intel Xeon).", "a search for a fragment's poses with the learned potential PET-MAD (91 atoms): 613 s on 16 vCPUs (AMD EPYC).", "a search for a fragment's poses among spectators with the learned potential PET-MAD (105 atoms): 791 s on 16 vCPUs (Intel Xeon).", "r²SCAN+rVV10 single point on a slab in our DFT code, with a search for lower electronic states, 2 runs (101 to 105 atoms): 162 to 215 s each on 16 vCPUs (AMD EPYC, Intel Xeon).", "optB88-vdW single point on a slab in our DFT code, with a search for lower electronic states, 2 runs (101 to 105 atoms): 52 to 81 s each on 16 vCPUs (AMD EPYC, Intel Xeon).", "RPBE single point on a slab in our DFT code, with a search for lower electronic states, 2 runs (101 to 105 atoms): 27 to 49 s each on 16 vCPUs (AMD EPYC).", "rev-vdW-DF2 force constants of an adsorbate by finite differences in our DFT code (105 atoms): 729 s on 16 vCPUs (Intel Xeon)."]}